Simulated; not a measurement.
{"formula": "Ba3TaP3O", "space_group": "Pnma", "property": "band gap under pressure", "method": {"name": "r²SCAN+rVV10, from cells of slightly less and more volume with the shape and atoms relaxed, at 0 K", "program": "dft", "known_error": "In our tests of r²SCAN on nine mostly stiff crystals without moments, the gap's dE/d ln V was on average 1.0 eV from the measured one and its dE/dP 7 meV per GPa, though a soft crystal's error per GPa can be many times that."}, "notes": ["The slopes leave out spin–orbit coupling, which can change them.", "The remaining notes are on the crystal's structure and ground state.", "The gap in r²SCAN+rVV10 is typically 20 to 30% too narrow, by our tests."], "caution": "Some of these results are doubtful; see the notes after them.", "values": {"gap_slope_with_pressure_meV_per_GPa": null, "gap_slope_with_log_volume_eV": null, "least_direct_gap_slope_with_log_volume_eV": null, "hydrostatic_bulk_modulus_GPa": 45.4}, "structure": {"cell": {"a": 6.636, "b": 10.915, "c": 13.258}, "sites": [["Ba", "4c", 0.2246, 0.25, 0.1291], ["Ba", "8d", 0.2463, 0.5449, 0.3674], ["Ta", "4c", 0.1664, 0.25, 0.5454], ["P", "4c", 0.2269, 0.25, 0.3688], ["P", "8d", 0.2368, 0.5582, 0.1163], ["O", "4c", 0.3851, 0.25, 0.9468]], "relaxed_in": "r²SCAN+rVV10", "starting_structure": "a guess, made by putting other elements into another crystal's structure, and relaxing or resizing it with learned potentials"}, "ground_state": {"method": "r²SCAN+rVV10", "program": "dft", "energy_above_hull_meV_per_atom": 0, "band_gap_eV": 1.37, "band_gap_with_spin_orbit_eV": 1.37, "magnetic_order": "none"}, "notes_on_the_results": {"notes": ["With 2% less and more volume (steps of 0.02 in ln V), and the shape and atoms relaxed, the pressure changes by +0.93 and −0.88 GPa, which is a bulk modulus of 45.4 GPa. Each 1% of volume changes a by 0.33%, b by 0.24% and c by 0.43%.", "The r²SCAN+rVV10 gap changes by +10 meV when squeezed and by +1 meV when stretched. Those make no single slope. The squeezed side alone gives a dE/d ln V of −0.48 eV and the stretched side 0.05, and neither counts as a result.", "The least direct gap changes by +12 meV when squeezed and by −1 meV when stretched. Those make no single slope. The squeezed side alone gives a dE/d ln V of −0.58 eV and the stretched side −0.05, and neither counts as a result."]}, "run_times": {"this_property": ["r²SCAN+rVV10 relaxation in a fixed cell, 8 runs (32 atoms, 54 k-points): from 36 s (3 steps) to 65 s (5 steps) on 16 vCPUs (AMD EPYC), summing to 6.2 min.", "r²SCAN+rVV10 single point with band energies, 3 runs (32 atoms, 12 k-points, bands at 22 k-points): 18 to 23 s each on 16 vCPUs (AMD EPYC), summing to 61 s.", "Together these used 1.9 vCPU-hours."]}}